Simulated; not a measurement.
{"formula": "BaZn2P2", "space_group": "I4/mmm", "property": "spin–orbit splittings at the band edges", "method": {"name": "r²SCAN with spin–orbit coupling", "program": "dft", "known_error": "In our tests on 11 semiconductors with no atom heavier than tellurium, r²SCAN's split-off energies were typically 5% under the measured ones (in Carrier and Wei, arXiv:cond-mat/0403409), while its gaps are usually too narrow, and its spin splittings have had only one test against measurement (Sakano et al., arXiv:1205.3005)."}, "notes": ["The bands, and so the gap, were made self-consistent with spin–orbit coupling, with no atom moved.", "The crystal has an inversion, which with time reversal keeps every level twofold, so no band's spins are split.", "Coordinates of k are in the reciprocal axes of the conventional cell.", "The remaining notes are on the crystal's structure and ground state.", "A real form can lie above another if it is made at high pressure or temperature. DFT can also misrank two forms, as r²SCAN puts rutile above anatase, and hcp Co above bcc."], "caution": "The crystal's structure or ground state is in some doubt; see the notes after the results.", "structure": {"cell": {"a": 4.002, "c": 13.28}, "sites": [["Ba", "2a", 0, 0, 0], ["Zn", "4d", 0, 0.5, 0.25], ["P", "4e", 0, 0, 0.3585]], "relaxed_in": "r²SCAN", "starting_structure": "a measured one from the Crystallography Open Database"}, "values": {"r²SCAN_gap_without_the_coupling_eV": 0.14, "r²SCAN_gap_with_the_coupling_eV": 0.13, "valence_top_at": "Γ", "conduction_bottom_at": "zone-boundary point k = (0, 0, 1)", "valence_spin_splitting_meV": 0, "valence_spin_splitting_coefficient_α_eV_Å": 0, "conduction_spin_splitting_meV": 0, "conduction_spin_splitting_coefficient_α_eV_Å": 0}, "ground_state": {"method": "r²SCAN", "program": "dft", "energy_above_hull_meV_per_atom": 25, "magnetic_order": "none"}, "notes_on_the_results": {"notes": ["Without the coupling, the valence edge at Γ has three levels within 210 meV. With it, the second pair of levels there lies 186 meV lower than the first, and the third 257 meV lower. The closest fit to one threefold level has a split-off energy of 95 meV. That doesn't count as a value, since unrelated levels can fit an energy so far under their spread by chance.", "Without the coupling, the conduction edge isn't a threefold level that lies clear of the other bands, so it gets no split-off energy.", "The remaining notes are on the crystal's structure and ground state.", "The crystal lies 25 meV per atom above another structure of this formula, one built by analogy with a form of BaZn₂As₂, in space group Pnma.", "In r²SCAN, a gap as narrow as this crystal's is often half the real one, or less."]}, "run_times": {"this_property": ["r²SCAN+SOC single point with band energies (5 atoms, 147 k-points, with a search for the band edges): 11 s on 16 vCPUs (AMD EPYC)."]}}